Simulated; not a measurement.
{"formula": "Y3Rh5Ga2", "space_group": "P4/mbm", "property": "relaxed structure and formation energy", "method": {"name": "r²SCAN", "program": "dft", "known_error": "On alloys and other crystals with few anions or none in our tests, it missed measured formation enthalpies by 0.05 eV per atom and volumes by 1.5% on average. Its competing phases and elements may have used any of our builds. Put on one zero, their energies agreed within 0.13 meV per atom in nine of ten, but about one magnetic run in fifty ended in another state."}, "notes": ["A learned potential took the relaxation's first steps, and DFT finished it. No distortion of lower symmetry was looked for, except any that an order of spins or orbitals brings, so the crystal may be unstable against one.", "The hull is built from a list of measured and predicted phases of these elements, in the same method. Most of those were relaxed by a learned potential and then loosely by DFT, which in a few left the potential's cell as it was.", "In our tests the cohesive energies of 22 transition metals missed by 0.4 eV per atom on average, and a compound carries its elements' errors in proportion.", "The states at the Fermi level are averaged over about 0.1 eV.", "A label such as Y1 counts that element's sites, in the structure's order.", "The formation energy is relative to hcp Y (ferromagnetic in r²SCAN, unlike the real metal; the moments lower that metal by about 40 meV per Y atom), fcc Rh and α-Ga.", "Our list of phases has no other structure of this formula, so none was compared."], "values": {"formation_energy_eV_per_atom": -0.869, "energy_above_hull_meV_per_atom": 31, "cohesive_energy_eV_per_atom": 5.39, "band_gap_eV": 0.0, "states_at_fermi_level_per_eV_per_atom": 0.46, "unenhanced_sommerfeld_coefficient_mJ_per_K2_per_mol_of_atoms": 1.08, "density_g_per_cm3": 8.58, "volume_Å3_per_atom": 17.82, "magnetic_order": "none", "dimensions_of_bonding": 3, "is_polar": false, "nearest_neighbours_Å": {"Rh–Ga": 2.47, "Y–Ga": 2.88, "Y–Rh": 2.88}, "neighbours": {"Y1": "8 Rh at 2.88 Å and 6 Y (2 at 3.58 and 4 at 3.69 Å)", "Y2": "3 Ga (1 at 2.88 and 2 at 3.00 Å), 10 Rh (2 at 3.03, 4 at 3.14 and 4 at 3.22 Å) and 4 Y (2 at 3.58 and 2 at 3.69 Å)", "Rh1": "4 Ga at 2.49 Å, 4 Rh at 2.94 Å and 4 Y at 3.03 Å", "Rh2": "2 Ga at 2.47 Å (93° apart), 6 Y (2 at 2.88, 2 at 3.14 and 2 at 3.22 Å) and 4 Rh (1 at 2.94, 1 at 3.03 and 2 at 3.19 Å)", "Ga": "6 Rh (4 at 2.47 and 2 at 2.49 Å) and 3 Y (1 at 2.88 and 2 at 3.00 Å)"}, "shortest_distances_of_other_pairs_Å": {"Ga–Ga": 3.46}, "lowest_mixture_of_other_formulas": [{"formula": "Y2Rh3Ga", "space_group": "R-3m", "share_of_atoms": 0.6, "formation_energy_eV_per_atom": -0.904, "structure_is_from": "OQMD"}, {"formula": "YRh2Ga", "space_group": "R-3m", "share_of_atoms": 0.4, "formation_energy_eV_per_atom": -0.894, "structure_is_from": "Alexandria"}], "energy_above_that_mixture_meV_per_atom": 31}, "structure": {"cell": {"a": 9.98, "c": 3.578}, "sites": [["Y", "2a", 0, 0, 0], ["Y", "4g", 0.1732, 0.6732, 0], ["Rh", "2c", 0, 0.5, 0.5], ["Rh", "8j", 0.071, 0.2145, 0.5], ["Ga", "4g", 0.3773, 0.8773, 0]], "relaxed_in": "r²SCAN", "before_relaxation": {"source": "a calculated one from the Alexandria database", "space_group": "P4/mbm", "cell": {"a": 10.044, "c": 3.612}, "sites": [["Y", "2a", 0, 0, 0], ["Y", "4g", 0.1734, 0.6734, 0], ["Rh", "2c", 0, 0.5, 0.5], ["Rh", "8j", 0.071, 0.2134, 0.5], ["Ga", "4g", 0.3773, 0.8773, 0]]}}, "notes_on_the_results": {"notes": ["The relaxed crystal is itself among the listed phases, one from Alexandria.", "No lower state came from starting with parallel spins."]}, "run_times": {"relaxation_and_ground_state": ["The learned potential PET-MAD, first guess at the structure, which DFT may not use (20 atoms): 17 s on 4 vCPUs (AMD EPYC).", "r²SCAN single point, 5 runs (20 atoms): from 28 s (90 k-points, light settings) to 57 s (32 k-points, spin-polarised) on 4 vCPUs (Intel Xeon), summing to 4.0 min.", "r²SCAN relaxation, 2 runs (20 atoms): 36 s (252 k-points, 4 steps) and 50 s (108 k-points, 5 steps) on 4 vCPUs (Intel Xeon).", "r²SCAN single point with band energies (20 atoms, 126 k-points, bands at 87 k-points): 46 s on 4 vCPUs (AMD EPYC 9R45).", "Together these used 26 vCPU-minutes."]}}